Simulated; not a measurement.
{"formula": "BaHgSe2", "space_group": "Pmc2_1", "property": "relaxed structure and ground state", "method": {"name": "r²SCANh", "program": "dft", "in_general": "The crystal is relaxed with density functional theory in a plane-wave PAW code, using r²SCANh, a hybrid of r²SCAN with a tenth of exact exchange, with spin. DFT starts from a learned potential's guess (PET-MAD or PET-OMat) where that lies near the starting structure, and from the starting structure too where the guess goes far. A few collinear magnetic orders are tried wherever a moment survives, and the relaxation keeps the starting symmetry unless such an order lowers it. All this is at 0 K, for perfectly ordered crystals, without zero-point energy, spin–orbit coupling, a Hubbard U or long-range dispersion forces. Here r²SCAN relaxes each crystal first and searches its magnetic orders. r²SCANh then relaxes it again on a coarser k-mesh, and its energy is corrected to the usual mesh by the change that r²SCAN shows between the two. That leaves an error of about 2 meV per atom in an insulator, and up to 20 in a metal. Where both functionals give a crystal no moments and a gap of over 0.15 eV, and r²SCAN shows that the coarser mesh displaces its structure, that is corrected in the same way."}, "values": {"volume_Å3_per_atom": 31.73, "density_g_per_cm3": 6.49, "formation_energy_eV_per_atom": -1.409, "band_gap_eV": 1.67, "least_direct_gap_eV": 1.71, "magnetic_order": "none"}, "structure": {"cell": {"a": 4.4, "b": 15.029, "c": 7.678}, "sites": [["Ba", "2a", 0, 0.1008, 0], ["Ba", "2a", 0, 0.3907, 0.3225], ["Hg", "2b", 0.5, 0.1429, 0.5055], ["Hg", "2b", 0.5, 0.3522, 0.8397], ["Se", "2a", 0, 0.2238, 0.6175], ["Se", "2b", 0.5, 0.0172, 0.2769], ["Se", "2b", 0.5, 0.2615, 0.1077], ["Se", "2b", 0.5, 0.4692, 0.614]], "relaxed_in": "r²SCANh", "starting_structure": "a measured one from the Crystallography Open Database", "before_relaxation": {"space_group": "Pmc2_1", "cell": {"a": 4.358, "b": 14.881, "c": 7.59}, "sites": [["Ba", "2a", 0, 0.1017, 0], ["Ba", "2a", 0, 0.3917, 0.322], ["Hg", "2b", 0.5, 0.1423, 0.5058], ["Hg", "2b", 0.5, 0.3504, 0.8371], ["Se", "2a", 0, 0.2247, 0.6183], ["Se", "2b", 0.5, 0.0166, 0.2766], ["Se", "2b", 0.5, 0.2608, 0.1106], ["Se", "2b", 0.5, 0.4703, 0.612]]}}, "measured": ["Measured at 153 K: a = 4.358 Å, b = 14.881 Å and c = 7.590 Å (Li et al., Journal of the American Chemical Society, 2016; COD 4125072). The relaxed volume is 3.1% larger. In the measured cell, the relaxed fractional coordinates put every atom within 0.04 Å of its measured place."], "notes_on_the_results": {"notes": ["Relaxed BaHgSe₂: space group Pmc2_1, 16 atoms in the primitive cell, 31.73 Å³ per atom, 6.49 g/cm³", "Neighbours: Ba1 has 7 Se at 3.30 to 3.47 Å. Ba2 has 7 Se at 3.35 to 3.44 Å. Hg1 has 4 Se (1 at 2.58, 2 at 2.66 and 1 at 3.18 Å) [HgSe₄, with angles of 84, 98, 112 and 124°; 1 more Se at 3.54 Å]. Hg2 has 5 Se (2 at 2.47, 2 at 3.39 and 1 at 3.41 Å, the nearest two 168° apart). Se1 has 4 Hg (2 at 2.66 and 2 at 3.39 Å, the nearest two 112° apart) and 2 Ba at 3.38 and 3.47 Å. Se2 and Se4 have 2 Hg (1 at 2.47 to 2.58 and 1 at 3.18 to 3.41 Å) and 4 Ba at 3.30 to 3.44 Å. Se3 has 1 Hg at 2.47 Å and 4 Ba at 3.37 Å.", "Formation energy: −1.409 eV per atom, from bcc Ba (space group Im-3m), bcc Hg (space group Im-3m; r²SCANh puts this form 12 meV per atom lower than α-Hg) and trigonal Se (space group P3_121).", "Magnetism: no moments.", "r²SCAN had relaxed the crystal to 31.80 Å³ per atom.", "Band gap (r²SCANh): 1.67 eV, indirect, from a point near k = (0.06, 0, 0) to the zone-boundary point k = (0, 0.5, 0). At their nearest, the two edges' k-points lie 0.22 Å⁻¹ apart. The least direct gap is 1.71 eV, at the zone-boundary point k = (0, 0.5, 0). On this structure r²SCAN's gap is 1.22 eV, and its least direct gap is 1.26 eV. Here k is in the reciprocal axes of the conventional cell."]}, "run_times": {"this_calculation": ["r²SCAN single point, 4 runs (16 atoms): from 22 s (18 k-points) to 75 s (96 k-points) on 4 vCPUs (AMD EPYC), summing to 3.0 min.", "r²SCAN relaxation (16 atoms, 24 k-points, 6 steps): 12 s on 16 vCPUs (AMD EPYC).", "r²SCANh relaxation (16 atoms, 18 k-points, 6 steps): 93 s on 16 vCPUs (AMD EPYC).", "r²SCAN single point with band energies (16 atoms, 24 k-points, bands at 30 k-points): 11 s on 16 vCPUs (AMD EPYC).", "r²SCAN single point with band energies, 2 runs (16 atoms, 24 k-points): 31 s (bands at 8 k-points) and 31 s (bands at 7 k-points) on 4 vCPUs (AMD EPYC).", "r²SCANh single point with band energies (16 atoms, 30 k-points, bands at 2 k-points): 35 s on 32 vCPUs (AMD EPYC).", "Together these used 66 vCPU-minutes."]}}